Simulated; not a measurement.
{"formula": "ZnMnTeSe", "space_group": "R3m", "property": "magnetic ground state among collinear orders", "method": {"name": "r²SCAN+rVV10", "program": "dft", "known_error": "On insulators without a U in our tests, it told rightly whether a magnet has a net moment or is an antiferromagnet in 124 of 135, missed measured ordered moments by 0.4 μB on average, and gave an order to 9 of 22 that really have none. Its competing phases and elements may have used one too. Put on one zero, their energies agreed within 0.13 meV per atom in nine of ten, but about one magnetic run in fifty ended in another state."}, "notes": ["The moments are spins alone, and a site's is that within a sphere whose radius is about 0.4 of its atom's shortest bond.", "The values with spin–orbit coupling rest on a further run, with no atom moved and the spins started along c. All the others leave it out.", "Without a U, the gap in r²SCAN+rVV10 of a compound with moments on an open d shell can be several times too narrow.", "With spin–orbit coupling a gap in r²SCAN+rVV10 is usually too narrow, so it needn't be nearer the real one than the gap without."], "caution": "Some of these results are doubtful; see the notes after them.", "structure": {"cell": {"a": 4.222, "c": 20.557}, "sites": [["Zn", "3a", 0, 0, 0], ["Mn", "3a", 0, 0, 0.4881], ["Te", "3a", 0, 0, 0.6211], ["Se", "3a", 0, 0, 0.1193]], "relaxed_in": "r²SCAN+rVV10", "starting_structure": "a calculated one from the Alexandria database"}, "values": {"magnetic_order": "antiferromagnetic", "kind_of_order_is_decided_in_this_method": true, "net_moment_μB_per_formula_unit": 0.0, "site_moments_μB": {"Mn": [4.28, -4.28]}, "with_spin_orbit": {"sizes_of_spin_moments_μB": {"Mn": 4.28}}, "without_it_on_the_same_k_points": {"sizes_of_spin_moments_μB": {"Mn": 4.28}}, "list_of_orders": [{"order": "the ground state's order (spins opposed in 2/3 of the Mn–Mn pairs at 4.25 Å, 1/3 at 7.28 Å and 2/3 at 7.35 Å)", "energy_meV_per_magnetic_atom": -64}, {"order": "spins opposed in 2/3 of the Mn–Mn pairs at 4.25 Å, 2/3 at 7.28 Å and 1/3 at 7.35 Å", "energy_meV_per_magnetic_atom": -62}, {"order": "spins opposed in 2/3 of the Mn–Mn pairs at 4.25 Å, 2/3 at 7.28 Å and 2/3 at 7.35 Å", "energy_meV_per_magnetic_atom": -59}, {"order": "spins opposed in none of the Mn–Mn pairs at 4.25 Å, all at 7.28 Å and none at 7.35 Å", "energy_meV_per_magnetic_atom": -7.9}, {"order": "parallel spins", "energy_meV_per_magnetic_atom": 0}]}, "ground_state": {"method": "r²SCAN+rVV10", "program": "dft", "energy_above_hull_meV_per_atom": 37}, "notes_on_the_results": {"notes": ["By their coarse meshes of k-points, the list's energies can be several meV off.", "Spins are opposed in 2/3 of the Mn–Mn pairs at 4.22 Å. The spins form alternating (101) layers, 3.6 Å apart.", "This is the lowest state found from five collinear starts. The list's distances and energies, per Mn, are from rougher runs with fewer k-points, on the structure relaxed from parallel spins. With the two compared states relaxed and with the full k-points, this state lies 67 meV per Mn below parallel spins.", "By our own fit to the orders' energies, the Mn–Mn pairs at 4.25 Å favour opposed spins, yet this order has 1/3 of them parallel. So a non-collinear order, which this search leaves out, is likely to be lower.", "In its magnetic order, a distortion strains the crystal by up to 0.3%, which is averaged out in the structure that is given."]}}